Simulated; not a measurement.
{"guest": "N", "face": "NiAl(110)", "about": "N on the face and between the atoms under it. That bears on whether it gathers at the face of a growing film of NiAl, or is buried in it. The face was cut from the crystal with a = 2.88 Å, with Al and Ni outermost.", "coverage": "1 N atom in the cell, or 1.4 on each nm²", "method": "Plane-wave PAW DFT in VASP 6.6.1, with its usual datasets at 450 eV. rev-vdW-DF2 made the structures, from the proposals of the learned potential PET-MAD. RPBE, BEEF-vdW and r²SCAN+rVV10 are single points on those, with all lengths scaled to each one's own lattice. The face is an ideal one, in a small cell with no other defect, and energies are electronic unless they say otherwise. The slab is Al36Ni36, 10.3 Å thick with its lowest 24 atoms held, in a cell of 0.70 nm² by 23.7 Å. Its k-mesh is 3×3 for structures and 4×4 shifted for energies, which are extrapolated from a Gaussian smearing of 0.2 eV, and have a dipole correction. The slab's runs have no spin, and each state was tested for a magnet from one start in rev-vdW-DF2. Against rev-vdW-DF2's, lengths are +1.3% in RPBE, +0.7% in BEEF-vdW, -0.7% in r²SCAN+rVV10. A depth is measured from the surface that a ball of radius 4 Å traces as it rolls over the film's nuclei. An atom is on the face where that is negative, shallow down to 2.15 Å, and deep from there to 4.3 Å.", "search": "PET-MAD relaxed 143 starts of the atom, on the face and under it, and found 10 minima that leave the other atoms on their sites. DFT relaxed the lowest few of each zone, and also started in up to three shallow holes where PET-MAD has no minimum. A zone's state is the lowest that ended there. Any structure in which whole planes of the film had slid was set aside, even if lower, since these values are for the unfaulted film. PET-MAD then tried 0 bands between near minima, and 0 pushes of the atom. A top is the highest saddle that DFT converged on the lowest route that was found between two states, and was followed down on both sides. A route may begin at any site on the face whose depth is less than −0.8 Å, since moves along the face are taken to be easier. A lower state or route may exist, and a hop this near the face needn't have the bulk's barrier.", "known_errors": ["Our check against measurements, mostly quoted ones, had only lone atoms in pure metals, with no halogen and only two on a lattice site. It added the interstitials' zero-point energies. For the deepest H's energy against the enthalpy of solution in the bulk, in 14 cases (H), rev-vdW-DF2 was off by a mean 0.11 eV (24% of their mean size), and by 21% in the changes between them, which met our mark. The first figure is 42% in RPBE, 52% in BEEF-vdW and 23% in r²SCAN+rVV10. For the face's state against the deepest, beside the enthalpy of segregation, in 15 cases (C, S, Si and H), rev-vdW-DF2 was off by a mean 0.29 eV (23% of their mean size), and by 56% in the changes between them, which missed our mark. The first figure is 25% in RPBE, 25% in BEEF-vdW and 30% in r²SCAN+rVV10. Those on a lattice site were off by 0.70 eV (50%) and 0.75 eV (79%), against measurements that we had marked beforehand as weak.", "For the barriers against measured ones, most of which are of diffusion in the bulk and were set beside the inner hop's, in 15 cases (C, H, N and O), rev-vdW-DF2 was off by a mean 0.24 eV (18% of their mean size), and by 34% in the changes between them, which missed our mark. The first figure is 17% in RPBE, 19% in BEEF-vdW and 19% in r²SCAN+rVV10.", "In random samples, the differences between a case's states and tops moved by a mean 0.01 eV (1% of their mean size) and at most 0.10 eV, in 174 cases, with two more k-points each way in rev-vdW-DF2. Lone atoms' formation energies then moved by a mean 0.01 eV (1% of their mean size) and at most 0.14 eV, in 171 cases. The Bader charges' grid wasn't tested.", "Our DFT code, a second code with its own datasets, differed on the energies between states and tops by a mean 0.02 eV (1% of their mean size) and at most 0.14 eV, in 122 cases, and in r²SCAN+rVV10 by a mean 0.02 eV (1% of their mean size) and at most 0.15 eV, in 122 cases. It didn't repeat the formation energies.", "On lattice sites, a larger slab moved those differences in rev-vdW-DF2 by a mean 0.11 eV (13% of their mean size) and at most 0.53 eV, in 18 cases, and the formation energies by a mean 0.09 eV (5% of their mean size) and at most 0.59 eV, in 20 cases.", "Between the atoms, a larger slab moved those differences in rev-vdW-DF2 by a mean 0.08 eV (4% of their mean size) and at most 0.37 eV, in 9 cases, and the formation energies by a mean 0.05 eV (4% of their mean size) and at most 0.20 eV, in 9 cases.", "With three times the starts, on the same potential, 1 of 119 states and 1 of 15 tops were new or over 0.05 eV lower."], "states": {"on the face": {"formation_energy_eV": {"from": "NH3 less 3/2 H2, in the gas", "rev-vdW-DF2": 0.46, "RPBE": 0.96, "BEEF-vdW": 0.75, "r²SCAN+rVV10": 0.53, "range": "0.50 eV, 74% of their mean size", "signs": "agree"}, "in_rev-vdW-DF2": {"depth_Å": -0.71, "height_over_the_clean_face's_outermost_atoms_Å": 0.23, "nearest_neighbours_Å": {"Ni": [1.86, 1.86], "Al": [1.97, 1.97, 2.24]}, "bader_charge_e": -1.85, "largest_move_of_a_film_atom_Å": 0.39, "strain_energy_of_the_film_without_its_guests_on_the_structures_mesh_eV": 0.55, "wavenumbers_cm-1": "262 469 646", "it_and_its_neighbours_Å": "N 0.00 0.00 0.23; Ni -0.61 1.72 -0.14; Ni 0.61 -1.72 -0.14; Al -1.86 -0.64 0.02; Al 1.86 0.64 0.02; Al 0.00 0.00 -2.01"}}, "shallow": {"formation_energy_eV": {"from": "NH3 less 3/2 H2, in the gas", "rev-vdW-DF2": 1.39, "RPBE": 1.99, "BEEF-vdW": 1.72, "r²SCAN+rVV10": 1.6, "range": "0.60 eV, 36% of their mean size", "signs": "agree"}, "energy_over_that_on_the_face_eV": {"rev-vdW-DF2": 0.93, "RPBE": 1.03, "BEEF-vdW": 0.97, "r²SCAN+rVV10": 1.07, "range": "0.14 eV, 14% of their mean size", "signs": "agree"}, "in_rev-vdW-DF2": {"depth_Å": 0.42, "height_over_the_clean_face's_outermost_atoms_Å": -0.77, "nearest_neighbours_Å": {"Al": [1.84, 1.88], "Ni": [1.96, 1.96, 2.14, 2.14]}, "bader_charge_e": -1.76, "largest_move_of_a_film_atom_Å": 0.59, "strain_energy_of_the_film_without_its_guests_on_the_structures_mesh_eV": 0.92, "wavenumbers_cm-1": "282 460 689", "it_and_its_neighbours_Å": "N 0.00 0.00 -0.77; Al -1.35 -0.49 0.38; Al 1.11 0.39 -2.23; Ni 0.34 1.84 -0.20; Ni 1.43 -1.21 -0.20; Ni -0.47 -1.65 -2.05; Ni -1.40 0.99 -2.05"}}, "deep": {"formation_energy_eV": {"from": "NH3 less 3/2 H2, in the gas", "rev-vdW-DF2": 1.94, "RPBE": 2.54, "BEEF-vdW": 2.32, "r²SCAN+rVV10": 2.25, "range": "0.60 eV, 27% of their mean size", "signs": "agree"}, "energy_over_that_on_the_face_eV": {"rev-vdW-DF2": 1.48, "RPBE": 1.58, "BEEF-vdW": 1.57, "r²SCAN+rVV10": 1.73, "range": "0.25 eV, 16% of their mean size", "signs": "agree"}, "in_rev-vdW-DF2": {"depth_Å": 3.75, "height_over_the_clean_face's_outermost_atoms_Å": -4.17, "nearest_neighbours_Å": {"Ni": [1.87, 1.87], "Al": [1.98, 1.98, 1.98, 2.02]}, "bader_charge_e": -2.13, "largest_move_of_a_film_atom_Å": 0.43, "strain_energy_of_the_film_without_its_guests_on_the_structures_mesh_eV": 0.9, "wavenumbers_cm-1": "392 425 703", "it_and_its_neighbours_Å": "N 0.00 0.00 -4.17; Ni 0.62 -1.76 -4.09; Ni -0.63 1.76 -4.09; Al 1.87 0.65 -4.13; Al 0.00 0.00 -6.15; Al -1.88 -0.65 -4.13; Al 0.00 0.00 -2.15"}}}, "barriers": {"rates": "By transition-state theory for one atom, at kT/h over the highest in free energy of the top and the two states, with no tunnelling or count of equivalent paths. Only that atom vibrates, harmonically and as in rev-vdW-DF2, with modes under 50 cm⁻¹ raised to that. At a top it has the two modes across its own motion.", "°C": [200, 300, 400], "from the face to the shallow state": "rev-vdW-DF2's band along the straight way found no saddle, so any is too slight for it to resolve. The barrier is then about the rise from the lower state to the higher, and the way back is nearly free.", "from the shallow state to the deep state": {"route": "PET-MAD had no route, so DFT searched from the straight line between the two states.", "inward": {"barrier_eV": {"rev-vdW-DF2": 0.99, "RPBE": 0.92, "BEEF-vdW": 0.98, "r²SCAN+rVV10": 1.17, "range": "0.25 eV, 25% of their mean size"}, "rev-vdW-DF2_zero_point_change_to_the_top_eV": -0.01, "rev-vdW-DF2_prefactor_at_300_°C_per_s": "5.7e+12", "log10_rate_constant_per_s": {"rev-vdW-DF2": [2.3, 4.2, 5.5], "RPBE": [3.1, 4.8, 6.0], "BEEF-vdW": [2.5, 4.3, 5.6], "r²SCAN+rVV10": [0.4, 2.6, 4.1], "range": [2.7, 2.2, 1.9]}}, "outward": {"barrier_eV": {"rev-vdW-DF2": 0.44, "RPBE": 0.37, "BEEF-vdW": 0.38, "r²SCAN+rVV10": 0.51, "range": "0.14 eV, 33% of their mean size"}, "rev-vdW-DF2_zero_point_change_to_the_top_eV": -0.02, "rev-vdW-DF2_prefactor_at_300_°C_per_s": "6.8e+12", "log10_rate_constant_per_s": {"rev-vdW-DF2": [8.3, 9.1, 9.7], "RPBE": [9.1, 9.8, 10.2], "BEEF-vdW": [9.0, 9.7, 10.2], "r²SCAN+rVV10": [7.6, 8.5, 9.2], "range": [1.5, 1.3, 1.0]}}, "top_in_rev-vdW-DF2": {"depth_Å": 3.23, "height_over_the_clean_face's_outermost_atoms_Å": -3.59, "nearest_neighbours_Å": {"Al": [1.84, 1.85], "Ni": [1.9, 1.9]}, "bader_charge_e": -1.81, "largest_move_of_a_film_atom_Å": 0.35, "strain_energy_of_the_film_without_its_guests_on_the_structures_mesh_eV": 1.01, "wavenumbers_cm-1": "546 649", "it_and_its_neighbours_Å": "N 0.00 0.00 -3.59; Al 0.60 0.22 -1.86; Al -1.64 -0.55 -4.25; Ni 1.03 -1.49 -4.15; Ni -0.15 1.81 -4.15"}, "minima_on_its_two_sides_in_rev-vdW-DF2": {"outer": {"is": "deep", "depth_Å": 2.81, "eV_against_the_top_on_the_structures_mesh": -0.33}, "inner": {"is": "deep", "depth_Å": 3.74, "eV_against_the_top_on_the_structures_mesh": -0.41}}}}, "run_times": ["rev-vdW-DF2 single points on a crystal at several volumes in VASP (2 atoms): 381 s on 16 vCPUs (AMD EPYC).", "RPBE single points on a crystal at several volumes in VASP (2 atoms): 28 s on 16 vCPUs (AMD EPYC).", "BEEF-vdW single points on a crystal at several volumes in VASP (2 atoms): 385 s on 16 vCPUs (AMD EPYC).", "r²SCAN+rVV10 single points on a crystal at several volumes in VASP (2 atoms): 86 s on 16 vCPUs (AMD EPYC).", "a search with the learned potential PET-MAD, 4 runs (72 to 73 atoms): 23 to 180 s each on 16 vCPUs (AMD EPYC, Intel Xeon).", "rev-vdW-DF2 relaxation of a slab in VASP, with the learned potential PET-MAD choosing the steps, 13 runs (72 to 73 atoms): 704 to 2,512 s each on 16 vCPUs (AMD EPYC, Intel Xeon).", "rev-vdW-DF2 single point on a slab in VASP, with Bader's charges by critic2, 6 runs (72 to 73 atoms): 408 to 848 s each on 16 vCPUs (AMD EPYC, Intel Xeon).", "RPBE, BEEF-vdW and r²SCAN+rVV10 single points on a slab in VASP, 5 runs (72 to 73 atoms): 2,386 to 4,075 s each on 16 vCPUs (AMD EPYC).", "rev-vdW-DF2 test for spin in VASP (72 atoms): 1,270 s on 16 vCPUs (AMD EPYC).", "rev-vdW-DF2 test for spin, force constants of a guest, and single point without it in VASP, 4 runs (73 atoms): 2,473 to 5,161 s each on 16 vCPUs (AMD EPYC, Intel Xeon).", "rev-vdW-DF2 band between two minima in VASP, with the learned potential PET-MAD choosing the steps, 2 runs (73 atoms): 4,390 to 16,711 s each on 32 vCPUs (AMD EPYC).", "rev-vdW-DF2 relaxation of a molecule, and its single points in four functionals, in VASP, 2 runs (2 to 4 atoms): 132 to 197 s each on 16 vCPUs (AMD EPYC, Intel Xeon)."]}